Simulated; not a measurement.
{"formula": "Ge3AsP2", "space_group": "C2/m", "property": "refractive index and optical absorption", "method": {"name": "r²SCAN+rVV10 by independent particles, moved to HSE06's gap, without excitons, local fields, phonons or spin–orbit coupling", "program": "dft", "known_error": "In our tests on 54 crystals with direct gaps over 1.2 eV, it missed the refractive index measured below the gap by 3% on average, while Abbe numbers were about a quarter too high, and absorption near the edge was often only half the measured."}, "notes": ["Local fields would lower the index and the absorption most for light polarised perpendicular to its layers. In our tests on four layered semiconductors, that index less the one within the layers was 0.2 to 0.6 too high, so a large birefringence may be half the real one, and a small one many times too small or of the wrong sign.", "The onsets share the error of HSE06's gap. In our tests on 150 semiconductors to which it gave 1 to 4 eV, HSE06 missed the measured gap by 0.3 eV on average, and was up to about 1 eV too narrow in ionic ones.", "Coordinates of k are in the reciprocal axes of the conventional cell."], "caution": "Some of these results are doubtful; see the notes after them.", "values": {"refractive_index_at_long_wavelengths": 3.42, "electronic_permittivity": 11.7, "refractive_index_at_589_nm": 3.95, "refractive_index_at_589_nm_by_polarisation": {"perpendicular to the bc plane": 3.84, "along b": 3.99, "along c": 4.03}, "birefringence_at_long_wavelengths": 0.031, "birefringence_at_589_nm": 0.19, "abbe_number": null, "onset_of_direct_absorption_at_1_per_μm_eV": 1.56, "onset_above_band_gap_eV": 0.47, "onset_of_direct_absorption_at_10_per_μm_eV": 2.4, "direct_absorption_at_589_nm_per_μm": 6.2, "efficiency_of_an_ideal_solar_cell_0.5_μm_thick_by_direct_absorption_percent": 21.2}, "structure": {"cell": {"a": 15.792, "b": 3.677, "c": 9.457, "beta": 103.54}, "sites": [["Ge", "4i", 0.0686, 0, 0.0932], ["Ge", "4i", 0.2584, 0, 0.7122], ["Ge", "4i", 0.3699, 0, 0.5701], ["As", "4i", 0.032, 0, 0.3353], ["P", "4i", 0.3371, 0, 0.3158], ["P", "4i", 0.346, 0, 0.9484]], "relaxed_in": "r²SCAN+rVV10", "starting_structure": "a calculated one, made by putting other elements into a structure from the Materials Project or the Crystallography Open Database and relaxing it with the learned potential PET-OMat"}, "ground_state": {"method": "r²SCAN+rVV10", "program": "dft", "energy_above_hull_meV_per_atom": 1, "magnetic_order": "none"}, "notes_on_the_results": {"notes": ["Every transition is moved up by 0.37 eV, which makes the least direct gap 1.24 eV, as in HSE06. The band gap in HSE06 is 1.09 eV, and without phonons nothing is absorbed between the two.", "The transition across r²SCAN+rVV10's least direct gap, at a point near k = (0.96, 0, −0.36), is weak: its Kane energy 2|p|²/m is 0.28 eV, as a mean over polarisations. The first transition at that point whose mean Kane energy is 1 eV or more lies 0.42 eV higher.", "Direct absorption that is under 1 per μm, but can still matter in a thick piece, begins at the least direct gap of 1.24 eV.", "Some polarisation reaches 1 per μm at 1.42 eV, and at 1.82 eV all of them do, a spread of 0.40 eV. The first polarisation lies at 24° from a and the last along b, 90° apart.", "Up to 8 eV, the mean ε₂, smoothed, has a peak of 22 at 4.6 eV.", "Light of 589 nm lies above the direct gap, so the index there is the real part of a complex one, which we haven't tested and which can change fast with the wavelength. The mean index rises by 0.3375 from 656 to 486 nm, for an Abbe number of 8.7, which doesn't count, since the crystal absorbs at or near those wavelengths.", "Sunlight (AM1.5G) offers 44.4 mA/cm² above the band gap of 1.09 eV, of which a film 500 nm thick on a mirror, with no reflection at its front, absorbs 29.3 by direct transitions. With only the radiative loss of a perfect absorber with that gap, a film's efficiency would be 21.2%.", "The remaining notes are on the crystal's structure and ground state.", "At its size, the gap in r²SCAN+rVV10 is typically 20 to 40% too narrow, by our tests, and can be under half the real one."]}, "run_times": {"this_property": ["HSE06 single point with band energies (12 atoms, 60 k-points, bands at 6 k-points): 29 s on 16 vCPUs (AMD EPYC).", "r²SCAN+rVV10 single point with independent-particle optics, 2 runs (12 atoms, 120 k-points): 13 s (1 k-point for the optics, 18 empty bands) and 4.6 min (51 empty bands) on 16 vCPUs (AMD EPYC).", "Together these used 85 vCPU-minutes."]}}